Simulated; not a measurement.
{"material": "amorphous B₅₂Si₂₂Al₁₆Zn₁₀ oxide", "nominal_atomic_percent": {"Al": 6.25, "B": 20.31, "O": 60.94, "Si": 8.59, "Zn": 3.91}, "how_its_cells_were_made": "The learned potential PET-MAD-S 1.6 cooled 6 melts of about 99 atoms (starting temperature 3400 to 4200 K) at 95 to 120 K/ps, with its pressure corrected to DFT's, to 45% of their starting temperature, and then to 300 K in a few ps. VASP, in r²SCAN+rVV10 without spin, then relaxed each glass's atoms and volume at 0 K. Springs kept the hot anions from pairing. So fast a quench leaves more disorder than a real glass has, and the composition may really crystallise or unmix.", "cell": "Number 2 of 6. One cell's values scatter about the glass's.", "atoms_in_the_cell": {"Al": 6, "B": 20, "O": 59, "Si": 8, "Zn": 4}, "structure": {"method": "A learned potential's quench, last relaxed in r²SCAN+rVV10 by our DFT code.", "cubic_cell_side_angstrom": 10.772, "positions_angstrom": {"Al": [[0.77, 4.41, 7.07], [4.91, 2.47, 10.01], [4.28, 4.21, 7.87], [2.48, 4.0, 2.0], [9.33, 9.86, 7.66], [9.54, 3.99, 10.53]], "B": [[6.39, 6.45, 4.49], [8.0, 7.35, 7.05], [0.3, 6.3, 4.84], [2.69, 4.5, 10.13], [6.09, 6.39, 8.22], [9.58, 5.97, 8.16], [3.8, 6.52, 9.32], [4.71, 7.96, 3.43], [5.5, 3.79, 1.69], [1.68, 2.15, 4.06], [10.35, 1.33, 10.45], [4.24, 0.41, 0.87], [8.8, 6.32, 3.63], [9.35, 6.77, 10.41], [6.07, 0.47, 5.78], [0.29, 9.81, 10.0], [5.77, 4.29, 5.58], [0.45, 8.69, 1.59], [6.93, 4.3, 9.1], [9.01, 7.85, 1.68]], "O": [[1.83, 2.61, 2.84], [4.57, 9.27, 3.13], [5.63, 0.17, 7.02], [2.53, 4.17, 7.13], [10.48, 2.6, 10.07], [5.56, 5.54, 5.09], [4.66, 6.05, 8.24], [7.75, 6.35, 4.68], [1.78, 5.44, 2.66], [8.7, 3.33, 1.18], [0.78, 2.57, 6.83], [1.52, 6.9, 4.77], [2.94, 9.68, 9.01], [0.13, 5.15, 5.63], [3.19, 1.7, 7.75], [8.96, 4.81, 3.42], [5.83, 3.6, 8.68], [9.29, 2.66, 5.75], [8.64, 8.47, 6.82], [4.76, 0.82, 2.07], [0.69, 9.05, 0.31], [4.2, 7.57, 10.01], [8.74, 6.08, 7.07], [10.03, 6.81, 4.17], [9.19, 0.81, 0.28], [0.62, 0.44, 10.14], [7.06, 3.7, 5.46], [8.39, 6.97, 2.45], [2.66, 2.33, 5.06], [1.92, 4.07, 0.33], [10.46, 4.94, 8.3], [5.91, 3.06, 0.57], [6.52, 4.27, 2.5], [6.11, 1.2, 9.55], [0.52, 1.48, 4.48], [3.68, 7.11, 3.31], [8.03, 2.34, 3.45], [5.35, 0.38, 4.63], [4.22, 4.07, 1.93], [10.46, 9.41, 8.91], [9.78, 5.64, 0.21], [8.86, 7.84, 0.33], [8.07, 3.69, 9.49], [6.87, 5.69, 9.08], [1.37, 8.07, 2.34], [6.62, 7.22, 7.31], [5.94, 7.53, 3.84], [2.68, 5.81, 9.6], [4.85, 3.67, 6.31], [4.32, 9.86, 0.52], [3.64, 3.7, 9.5], [7.97, 10.65, 8.38], [5.67, 9.44, 9.09], [7.36, 0.97, 5.68], [9.89, 8.89, 2.13], [3.71, 1.34, 10.76], [10.16, 0.23, 6.59], [7.06, 10.34, 2.64], [9.37, 6.95, 9.05]], "Si": [[6.39, 10.75, 8.47], [8.06, 3.75, 2.57], [7.85, 2.32, 5.04], [4.22, 9.2, 9.8], [2.09, 6.89, 3.22], [2.5, 2.55, 6.63], [10.54, 1.58, 5.91], [5.54, 10.57, 3.1]], "Zn": [[8.89, 4.83, 5.52], [7.61, 2.01, 10.64], [8.62, 10.52, 1.74], [2.48, 0.72, 9.27]]}}, "density": {"method": "The volume that VASP's r²SCAN+rVV10 gave after the learned potential's quench.", "known_error": "It was 4% from the measured density (root mean square) in 45 oxide glasses and dense films.", "g_per_cm3": 2.4}, "thermal_conductivity": {"method": "Calculated by the harmonic theory of Allen and Feldman, in r²SCAN+rVV10 without spin, by our plane-wave PAW DFT code. That relaxed the cell's atoms again at its volume, to 0.003 eV/Å, and found its force constants by perturbation theory, at 500 eV and Γ. They were interpolated to 4×4×4 wavevectors, with the long-ranged forces of the Born charges. A mode's diffusivity sums its couplings to the others by the heat flux, and we gave that sum's delta function a Gaussian's standard deviation of 1.8 meV, which is four spacings of the lower half of the modes. The modes have Bose–Einstein statistics, and the structure is frozen at every temperature. Anharmonicity, the long free paths of sound waves, any electrons' heat and a film's interfaces are left out.", "known_error": "It usually reads low, and it failed its check on films. For about 55 bulk oxide glasses at room temperature, it gave a median 0.8 of the measured value, and 0.65 to 1.1 for eight in ten. About a quarter of those were measured as diffusivities, which we multiplied by our own heat capacities. For 19 oxide and nitride films the median was 0.8 too, but that range was 0.5 to 1.6, and it predicted the changes between one laboratory's films no better than assuming none. In–Zn and In–Ga–Zn oxides read 0.45 to 0.75, and no oxide of Hf or Zr could be checked. Other temperatures are nearly unchecked, and the cold values can be much lower still, as Si₃N₄'s was at 100 K.", "at_300_k_w_per_m_k": 0.674, "along_x_y_and_z_at_300_k_w_per_m_k": [0.651, 0.655, 0.716], "by_temperature_w_per_m_k": {"100 K": 0.344, "150 K": 0.467, "200 K": 0.556, "250 K": 0.623, "300 K": 0.674, "400 K": 0.747, "500 K": 0.796, "600 K": 0.829}}, "dielectric_response": {"method": "Perturbation theory in r²SCAN+rVV10 by our DFT code, on a shifted 2×2×2 mesh, with the ions' part from the harmonic modes at Γ. One soft mode can dominate that part in a cell.", "known_error": "These weren't themselves checked against measurements. In 356 oxide cells both constants were a median 2% above those of a method in VASP, whose static constant erred by about 25% against measured oxides. That one was 1.6 to 1.8 times too high for five of nine films with much La or Zr, and only 0.4 to 0.6 of the four highest measured constants, those of Nb₂O₅, SrTa₂O₆, LaLuO₃ and a bismuth borate.", "electronic_dielectric_constant": 2.33, "static_dielectric_constant": 4.63, "mean_born_charges_e": {"Al": 2.81, "B": 2.21, "O": -1.6, "Si": 3.17, "Zn": 2.06}}, "run_times": ["r²SCAN+rVV10 relaxation, perturbation theory with a field and Allen–Feldman sums in our DFT code (97 atoms): 401 s on 16 vCPUs (AMD EPYC)."]}